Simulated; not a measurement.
{"formula": "GeTeSe", "space_group": "P1", "property": "large polarons", "method": {"name": "r²SCAN+rVV10, by Fröhlich's model and Feynman's solution of it, from the band masses, the Born charges and the vibrations at Γ, with the response to a field in r²SCAN", "program": "dft", "known_error": "In our tests on six simple semiconductors and halides, the electrons' coupling lay within 20% of the value that follows from measurements in five (listed by Devreese, arXiv:cond-mat/0004497) and was half of it in CuCl (whose measured phonon we took from memory), and holes, edges of d or f bands and compounds of Pb, Bi or Po weren't tested."}, "notes": ["Spin–orbit coupling is left out. Where an edge is made of the levels of Te or Se, other than s levels, it can change that carrier's mass severalfold, and the other values change with the mass.", "Masses are in electron masses, at the polar phonons' energy from each band edge, and α is the Fröhlich coupling. The model leaves out short-range forces, which can trap a carrier whatever its α.", "Here k is in the reciprocal vectors of the cell that is given."], "caution": "Some of these results are doubtful; see the notes after them.", "values": {"electron_frohlich_coupling": null, "electron_polaron_binding_meV": null, "electron_polaron_mass_m_e": null, "hole_frohlich_coupling": null, "hole_polaron_binding_meV": null, "hole_polaron_mass_m_e": null, "mean_longitudinal_polar_phonon_meV": null}, "structure": {"cell": {"a": 3.849, "b": 6.477, "c": 7.692, "alpha": 97.2, "beta": 102.47, "gamma": 90.5}, "sites": [["Ge", "1a", 0, 0, 0], ["Ge", "1a", 0.1528, 0.5751, 0.292], ["Te", "1a", 0.0392, 0.1877, 0.3216], ["Te", "1a", 0.4128, 0.1046, 0.8005], ["Se", "1a", 0.02, 0.6314, 0.9882], ["Se", "1a", 0.7349, 0.7234, 0.4626]], "relaxed_in": "r²SCAN+rVV10", "starting_structure": "a calculated one from the Alexandria database"}, "ground_state": {"method": "r²SCAN+rVV10", "program": "dft", "energy_above_hull_meV_per_atom": 72, "magnetic_order": "none"}, "notes_on_the_results": {"notes": ["A polar vibration is so soft that the coupling depends on small errors in the forces. The lowest polar one lies at 38 cm⁻¹, and its kinetic energy is 69% Se and 30% Te. Adding (2.5 meV)² to the square of each vibration's energy changes the coupling by more than our limit of 8%.", "ε∞ is 10.24 and ε₀ is 13.4, and 1/ε∞ − 1/ε₀, as a mean over directions, is 0.0224. The longitudinal polar modes that screen most lie between 5 and 33 meV. One mean stands for them only roughly. Of all this, only ε∞ counts as a value.", "Electrons, at the zone-boundary point k = (0.5, 0.5, −0.5): the conductivity mass is 1.1, and α uses ⟨√m⟩² = 1.4. Summed over the polar modes, α is 0.81, and with a mean phonon of 15 meV the length √(ħ/2mω) is 13.4 Å. The polaron is bound by 12.4 meV, and its mass is 1.4. With the band's anisotropy, the coupling is taken to add to the polaron's mass as α = 1.12 would in a round band. By direction and band, the masses run from about 0.53 to 7.6 or more, so one mass stands for them only roughly. None of these numbers for the electrons counts as a value, since they rest on that soft vibration, and since in r²SCAN+rVV10 another valley at a point near k = (0, 0.39, 0.14), or a flat stretch of the band, lies within 0.05 eV of their edge, and the model leaves that out.", "Holes, at the zone-boundary point k = (0, 0.5, −0.5): the conductivity mass is 0.63, and α uses ⟨√m⟩² = 0.86. Summed over the polar modes, α is 0.70, and with a mean phonon of 15 meV the length √(ħ/2mω) is 17.3 Å. The polaron is bound by 10.4 meV, and its mass is 0.74. With the band's anisotropy, the coupling is taken to add to the polaron's mass as α = 0.91 would in a round band. By direction and band, the masses run from about 0.27 to 2.9 or more, so one mass stands for them only roughly. Another valley at the zone-boundary point k = (0, 0, 0.5), 0.06 eV further from the gap, is left out. None of these numbers for the holes counts as a value, since they rest on that soft vibration.", "With so narrow a calculated gap, ε∞ and a light band's mass can be far off, and the polarons' values with them.", "The remaining notes are on the crystal's structure and ground state.", "In r²SCAN+rVV10, a gap as narrow as this crystal's is often half the real one, or less."]}, "run_times": {"this_property": ["r²SCAN+rVV10 finite-difference Γ-point phonons with their ground state (6 atoms, 224 k-points): 4.8 min on 16 vCPUs (Intel Xeon).", "r²SCAN DFPT permittivity and Born charges with their ground state (6 atoms, 224 k-points, further k-points of its own for the field's response): 3.2 min on 16 vCPUs (Intel Xeon).", "r²SCAN+rVV10 single point with band energies, 2 runs (6 atoms, 128 k-points, bands at 189 k-points): 14 to 27 s each on 16 vCPUs (Intel Xeon).", "r²SCAN+rVV10 single point with band energies, 5 runs (6 atoms, 128 k-points): from 21 s (bands at 7 k-points) to 27 s (bands at 15 k-points) on 4 vCPUs (Intel Xeon), summing to 1.9 min.", "Together these used 2.5 vCPU-hours."]}}